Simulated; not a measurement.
{"material": "amorphous Al₄₀Sn₃₀In₂₀Ga₁₀ oxide", "nominal_atomic_percent": {"Al": 15.09, "Ga": 3.77, "In": 7.55, "O": 62.26, "Sn": 11.32}, "how_its_cells_were_made": "The learned potential PET-MAD-S 1.6 cooled 6 melts of about 98 atoms (starting temperature 3400 to 3800 K) at 75 to 84 K/ps, with its pressure corrected to DFT's, to 45% of their starting temperature, and then to 300 K in a few ps. VASP, in r²SCAN+rVV10 without spin, then relaxed each glass's atoms and volume at 0 K. Springs kept the hot anions from pairing. So fast a quench leaves more disorder than a real glass has, and the composition may really crystallise or unmix.", "cell": "Number 2 of 6. One cell's values scatter about the glass's.", "atoms_in_the_cell": {"Al": 15, "Ga": 3, "In": 8, "O": 61, "Sn": 11}, "structure": {"method": "A learned potential's quench, last relaxed in r²SCAN+rVV10 by our DFT code.", "cubic_cell_side_angstrom": 10.506, "positions_angstrom": {"Al": [[0.98, 10.37, 8.83], [1.17, 2.66, 5.54], [1.09, 8.85, 5.92], [2.01, 0.42, 3.22], [0.94, 5.57, 5.51], [3.7, 1.44, 5.27], [8.79, 10.28, 7.06], [4.15, 2.16, 1.84], [6.24, 1.66, 8.78], [4.5, 7.12, 2.4], [2.03, 4.3, 2.86], [8.46, 5.63, 6.65], [7.07, 9.22, 9.47], [5.54, 6.94, 8.38], [3.69, 9.04, 4.63]], "Ga": [[1.87, 7.82, 2.92], [9.31, 7.36, 4.17], [2.75, 1.99, 9.51]], "In": [[10.01, 7.84, 8.94], [1.0, 4.81, 8.48], [2.98, 7.27, 10.39], [5.91, 7.03, 5.22], [7.17, 7.09, 1.09], [5.09, 4.36, 0.03], [9.09, 3.95, 3.94], [6.57, 2.01, 5.99]], "O": [[0.5, 3.16, 7.13], [8.9, 3.08, 2.05], [1.29, 4.14, 4.45], [6.86, 2.66, 10.06], [8.89, 8.99, 3.28], [5.81, 10.43, 9.01], [3.85, 0.07, 3.71], [8.0, 6.91, 5.41], [2.47, 1.51, 1.93], [4.12, 2.52, 0.09], [5.42, 2.79, 7.68], [2.75, 0.32, 8.64], [5.45, 0.83, 1.55], [0.56, 7.27, 5.04], [4.72, 0.53, 6.41], [0.3, 9.39, 10.17], [0.15, 0.52, 2.53], [2.98, 2.85, 6.13], [7.56, 0.74, 3.03], [9.75, 5.07, 5.56], [10.18, 0.63, 7.86], [7.96, 9.04, 0.53], [5.84, 3.29, 2.02], [3.59, 7.4, 3.95], [1.7, 6.0, 2.58], [0.28, 7.94, 1.85], [5.09, 2.22, 4.47], [3.63, 3.7, 2.84], [0.86, 3.95, 1.53], [0.89, 8.83, 7.74], [3.85, 7.98, 8.77], [9.21, 5.93, 2.88], [6.98, 5.15, 0.35], [7.21, 3.73, 4.79], [5.5, 8.05, 7.0], [1.18, 6.25, 10.08], [2.69, 3.67, 8.8], [5.81, 6.04, 3.25], [6.27, 7.7, 9.77], [7.15, 6.11, 7.87], [1.7, 9.3, 3.98], [9.95, 2.16, 4.79], [7.77, 1.3, 7.89], [8.34, 9.05, 8.24], [4.24, 6.0, 1.01], [5.82, 8.31, 2.06], [2.88, 9.09, 6.17], [10.01, 9.7, 5.72], [9.76, 3.66, 9.73], [7.8, 0.35, 5.64], [4.9, 5.11, 5.64], [3.15, 8.29, 1.64], [8.95, 0.96, 0.54], [1.93, 1.25, 4.78], [5.54, 9.02, 4.63], [2.11, 5.52, 6.82], [9.74, 6.0, 7.99], [8.22, 3.93, 7.53], [1.0, 1.54, 9.96], [4.67, 5.41, 8.69], [9.09, 6.53, 0.03]], "Sn": [[5.85, 10.08, 3.01], [3.9, 4.25, 7.2], [9.45, 2.45, 8.11], [4.21, 9.61, 7.68], [8.17, 5.03, 9.29], [10.5, 2.21, 1.04], [9.23, 0.34, 4.22], [0.07, 5.97, 1.32], [9.68, 9.59, 1.33], [7.28, 1.99, 1.4], [5.42, 4.14, 3.86]]}}, "density": {"method": "The volume that VASP's r²SCAN+rVV10 gave after the learned potential's quench.", "known_error": "It was 4% from the measured density (root mean square) in 45 oxide glasses and dense films.", "g_per_cm3": 5.46}, "thermal_conductivity": {"method": "Calculated by the harmonic theory of Allen and Feldman, in r²SCAN+rVV10 without spin, by our plane-wave PAW DFT code. That relaxed the cell's atoms again at its volume, to 0.003 eV/Å, and found its force constants by perturbation theory, at 500 eV and Γ. They were interpolated to 4×4×4 wavevectors, with the long-ranged forces of the Born charges. A mode's diffusivity sums its couplings to the others by the heat flux, and we gave that sum's delta function a Gaussian's standard deviation of 1.3 meV, which is four spacings of the lower half of the modes. The modes have Bose–Einstein statistics, and the structure is frozen at every temperature. Anharmonicity, the long free paths of sound waves, any electrons' heat and a film's interfaces are left out.", "known_error": "It usually reads low, and it failed its check on films. For about 55 bulk oxide glasses at room temperature, it gave a median 0.8 of the measured value, and 0.65 to 1.1 for eight in ten. About a quarter of those were measured as diffusivities, which we multiplied by our own heat capacities. For 19 oxide and nitride films the median was 0.8 too, but that range was 0.5 to 1.6, and it predicted the changes between one laboratory's films no better than assuming none. In–Zn and In–Ga–Zn oxides read 0.45 to 0.75, and no oxide of Hf or Zr could be checked. Other temperatures are nearly unchecked, and the cold values can be much lower still, as Si₃N₄'s was at 100 K.", "at_300_k_w_per_m_k": 0.864, "along_x_y_and_z_at_300_k_w_per_m_k": [0.85, 0.927, 0.815], "by_temperature_w_per_m_k": {"100 K": 0.413, "150 K": 0.584, "200 K": 0.708, "250 K": 0.799, "300 K": 0.864, "400 K": 0.947, "500 K": 0.993, "600 K": 1.02}}, "dielectric_response": {"method": "Perturbation theory in r²SCAN+rVV10 by our DFT code, on a shifted 2×2×2 mesh, with the ions' part from the harmonic modes at Γ. One soft mode can dominate that part in a cell.", "known_error": "These weren't themselves checked against measurements. In 356 oxide cells both constants were a median 2% above those of a method in VASP, whose static constant erred by about 25% against measured oxides. That one was 1.6 to 1.8 times too high for five of nine films with much La or Zr, and only 0.4 to 0.6 of the four highest measured constants, those of Nb₂O₅, SrTa₂O₆, LaLuO₃ and a bismuth borate.", "electronic_dielectric_constant": 3.73, "static_dielectric_constant": 13.2, "mean_born_charges_e": {"Al": 2.89, "Ga": 2.99, "In": 3.27, "O": -2.01, "Sn": 3.99}}, "run_times": ["r²SCAN+rVV10 relaxation, perturbation theory with a field and Allen–Feldman sums in our DFT code (98 atoms): 543 s on 16 vCPUs (AMD EPYC)."]}